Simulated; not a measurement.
{"formula": "SmBr2F", "space_group": "R3m", "property": "band gap", "method": {"name": "HSE06, without phonons or spin–orbit coupling", "program": "our DFT code"}, "notes": ["Real 4f levels can lie within the gap, and absorb light below it.", "Coordinates of k are in the reciprocal axes of the conventional cell.", "The remaining notes are on the crystal's structure and ground state.", "Sm is calculated as trivalent, with its 4f electrons held in the core, so their moment and levels are left out. Its PAW file is pslibrary's, regenerated with an added f projector that was set by agreement with VASP.", "Sm's empty 4f level may really lie below the conduction band, and narrow the gap."], "values": {"band_gap_eV": 4.82, "gap_type": "indirect", "valence_top_at": "Γ", "conduction_bottom_at": "zone-boundary point k = (0, 0, 1.5)", "least_direct_gap_eV": 4.97, "least_direct_gap_at": "Γ"}, "structure": {"cell": {"a": 4.041, "c": 21.027}, "sites": [["Sm", "3a", 0, 0, 0], ["Br", "3a", 0, 0, 0.241], ["Br", "3a", 0, 0, 0.4257], ["F", "3a", 0, 0, 0.6667]], "relaxed_in": "r²SCAN+rVV10", "starting_structure": "a calculated one from the Alexandria database"}, "ground_state": {"method": "r²SCAN+rVV10", "program": "our DFT code", "energy_above_hull_meV_per_atom": 0, "band_gap_eV": 4.12, "magnetic_order_without_4f_moments": "none"}, "notes_on_the_results": {"notes": ["The remaining notes are on the crystal's structure and ground state.", "The crystal's relaxation began in space group Cm with 4 atoms in the primitive cell, and ended within 0.03 Å of the higher symmetry of space group R3m."], "on_the_method": {"known_error": "In our tests on ten ionic halides to which it gave 4 to 6 eV, HSE06 was 1.1 to 2.6 eV narrower than the measured band gap."}}, "run_times": {"this_property": ["Our DFT code, HSE06 single point with band energies (4 atoms, 64 k-points, bands at 1 k-point): 29 s on 16 vCPUs (Intel Xeon)."]}}